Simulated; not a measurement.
{"material": "amorphous Hf₆₈Nb₁₇Si₁₅ oxide", "nominal_atomic_percent": {"Hf": 22.04, "Nb": 5.51, "O": 67.59, "Si": 4.86}, "how_its_cells_were_made": "The learned potential PET-MAD-S 1.6 cooled 6 melts of about 101 atoms (starting temperature 4100 to 4400 K) at 91 to 96 K/ps, with its pressure corrected to DFT's, to 45% of their starting temperature, and then to 300 K in a few ps. VASP, in r²SCAN+rVV10 without spin, then relaxed each glass's atoms and volume at 0 K. Springs kept the hot anions from pairing. So fast a quench leaves more disorder than a real glass has, and the composition may really crystallise or unmix.", "cell": "Number 5 of 6. One cell's values scatter about the glass's.", "atoms_in_the_cell": {"Hf": 22, "Nb": 6, "O": 67, "Si": 4}, "structure": {"method": "A learned potential's quench, last relaxed in r²SCAN+rVV10 by our DFT code.", "cubic_cell_side_angstrom": 10.779, "positions_angstrom": {"Hf": [[2.5, 7.86, 2.38], [9.14, 7.25, 3.68], [5.58, 0.72, 5.36], [8.54, 9.85, 6.07], [4.5, 6.21, 5.36], [2.01, 3.88, 2.34], [8.12, 2.45, 0.89], [1.32, 8.22, 5.92], [9.68, 2.11, 3.55], [9.72, 6.04, 6.69], [6.54, 0.74, 8.61], [4.64, 6.76, 10.19], [2.09, 5.34, 7.79], [1.07, 8.04, 9.41], [2.42, 0.23, 3.86], [0.73, 3.18, 10.07], [2.05, 0.44, 0.48], [8.72, 2.45, 6.8], [5.17, 3.03, 2.82], [6.68, 7.8, 7.58], [9.98, 0.3, 9.69], [9.93, 9.97, 2.36]], "Nb": [[4.28, 3.12, 10.43], [6.77, 9.5, 0.45], [0.05, 6.42, 1.12], [6.99, 4.23, 8.96], [5.71, 8.71, 3.81], [3.83, 9.71, 8.52]], "O": [[7.83, 0.37, 10.3], [10.77, 2.44, 6.32], [9.46, 0.83, 5.26], [7.06, 7.53, 3.55], [5.56, 7.79, 5.95], [5.45, 10.31, 9.88], [2.59, 10.03, 2.03], [6.59, 4.37, 3.25], [2.37, 9.07, 7.54], [4.28, 10.26, 4.47], [6.26, 5.09, 5.68], [0.48, 4.41, 8.56], [3.23, 2.03, 3.27], [1.08, 1.22, 9.5], [3.81, 3.96, 1.43], [2.77, 6.56, 9.22], [9.83, 0.76, 7.64], [1.76, 5.96, 2.62], [0.73, 3.3, 3.96], [8.67, 5.58, 4.81], [2.38, 3.2, 6.24], [3.76, 1.38, 10.67], [8.47, 7.73, 6.59], [6.1, 1.58, 3.71], [7.9, 4.25, 10.47], [2.62, 9.66, 9.98], [0.11, 10.51, 0.64], [4.79, 8.09, 8.52], [8.23, 3.13, 4.91], [2.69, 6.69, 6.12], [9.13, 3.41, 2.23], [8.44, 9.16, 1.17], [5.8, 9.57, 2.09], [9.24, 6.14, 2.01], [10.44, 9.31, 9.06], [10.75, 8.06, 2.49], [7.39, 9.66, 7.92], [4.8, 0.15, 7.45], [0.57, 6.96, 7.65], [4.23, 7.43, 3.72], [6.43, 7.87, 10.49], [10.58, 7.16, 5.14], [5.56, 2.66, 9.02], [4.93, 2.44, 6.11], [7.84, 2.39, 8.59], [10.64, 9.69, 6.29], [5.31, 4.89, 10.07], [3.99, 7.33, 1.08], [7.27, 0.97, 6.59], [9.72, 2.3, 10.44], [9.06, 9.25, 4.1], [8.56, 4.44, 7.39], [6.05, 2.59, 1.03], [0.57, 4.94, 6.05], [1.47, 7.77, 0.61], [1.98, 8.89, 4.2], [6.85, 6.08, 8.45], [3.94, 4.32, 4.42], [0.39, 0.63, 3.23], [0.75, 4.6, 0.81], [2.8, 3.73, 9.45], [1.53, 2.33, 1.13], [6.77, 9.81, 5.02], [1.6, 0.61, 5.7], [4.06, 4.82, 7.02], [10.37, 6.75, 10.16], [8.7, 0.92, 2.27]], "Si": [[7.38, 4.57, 4.64], [0.08, 0.58, 6.26], [0.95, 3.49, 5.57], [3.92, 3.61, 5.93]]}}, "density": {"method": "The volume that VASP's r²SCAN+rVV10 gave after the learned potential's quench.", "known_error": "It was 4% from the measured density (root mean square) in 45 oxide glasses and dense films.", "g_per_cm3": 7.52}, "thermal_conductivity": {"method": "Calculated by the harmonic theory of Allen and Feldman, in r²SCAN+rVV10 without spin, by our plane-wave PAW DFT code. That relaxed the cell's atoms again at its volume, to 0.003 eV/Å, and found its force constants by perturbation theory, at 500 eV and Γ. They were interpolated to 4×4×4 wavevectors, with the long-ranged forces of the Born charges. A mode's diffusivity sums its couplings to the others by the heat flux, and we gave that sum's delta function a Gaussian's standard deviation of 1.2 meV, which is four spacings of the lower half of the modes. The modes have Bose–Einstein statistics, and the structure is frozen at every temperature. Anharmonicity, the long free paths of sound waves, any electrons' heat and a film's interfaces are left out.", "known_error": "It usually reads low, and it failed its check on films. For about 55 bulk oxide glasses at room temperature, it gave a median 0.8 of the measured value, and 0.65 to 1.1 for eight in ten. About a quarter of those were measured as diffusivities, which we multiplied by our own heat capacities. For 19 oxide and nitride films the median was 0.8 too, but that range was 0.5 to 1.6, and it predicted the changes between one laboratory's films no better than assuming none. In–Zn and In–Ga–Zn oxides read 0.45 to 0.75, and no oxide of Hf or Zr could be checked. Other temperatures are nearly unchecked, and the cold values can be much lower still, as Si₃N₄'s was at 100 K.", "at_300_k_w_per_m_k": 0.756, "along_x_y_and_z_at_300_k_w_per_m_k": [0.777, 0.788, 0.702], "by_temperature_w_per_m_k": {"100 K": 0.383, "150 K": 0.519, "200 K": 0.622, "250 K": 0.699, "300 K": 0.756, "400 K": 0.828, "500 K": 0.87, "600 K": 0.895}}, "dielectric_response": {"method": "Perturbation theory in r²SCAN+rVV10 by our DFT code, on a shifted 2×2×2 mesh, with the ions' part from the harmonic modes at Γ. One soft mode can dominate that part in a cell.", "known_error": "These weren't themselves checked against measurements. In 356 oxide cells both constants were a median 2% above those of a method in VASP, whose static constant erred by about 25% against measured oxides. That one was 1.6 to 1.8 times too high for five of nine films with much La or Zr, and only 0.4 to 0.6 of the four highest measured constants, those of Nb₂O₅, SrTa₂O₆, LaLuO₃ and a bismuth borate.", "electronic_dielectric_constant": 4.17, "static_dielectric_constant": 17.5, "mean_born_charges_e": {"Hf": 5.11, "Nb": 5.54, "O": -2.39, "Si": 3.6}}, "run_times": ["r²SCAN+rVV10 relaxation, perturbation theory with a field and Allen–Feldman sums in our DFT code (99 atoms): 763 s on 16 vCPUs (AMD EPYC)."]}